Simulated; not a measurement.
{"formula": "NdIr2", "space_group": "Fd-3m", "property": "relaxed structure and ground state", "method": {"name": "B3LYP", "program": "our DFT code", "in_general": "The crystal is relaxed with density functional theory in our DFT code, a plane-wave PAW code, using B3LYP, a hybrid functional that was fitted to molecules, with a fifth of exact exchange, with spin. DFT starts from a learned potential's guess (PET-MAD or PET-OMat) where that lies near the starting structure, and from the starting structure too where the guess goes far. A few collinear magnetic orders are tried wherever a moment survives, and the relaxation keeps the starting symmetry unless such an order lowers it. All this is at 0 K, for perfectly ordered crystals, without zero-point energy, spin–orbit coupling, a Hubbard U or long-range dispersion forces. Here r²SCAN relaxes each crystal first and searches its magnetic orders. B3LYP then relaxes it again on a coarser k-mesh, and its energy is corrected to the usual mesh by the change that r²SCAN shows between the two. In HSE06, where we tested it, that leaves an error of about 2 meV per atom in an insulator, and up to 20 in a metal. Where both functionals give a crystal no moments and a gap of over 0.15 eV, and r²SCAN shows that the coarser mesh displaces its structure, that is corrected in the same way.", "caveats": ["Holding 4f in the core can leave false steps in formation energy against La and Lu, which keep it in the valence. We haven't measured them in B3LYP. A frozen 4f shell overstates the lanthanides' contraction. In our r²SCAN tests against measured cells, insulators' volumes were typically 2% too large with Pr or Nd and 1 to 2% too small with Dy to Tm, against 0.5% too large with Y, La or Lu.", "Our PAW files hold the 4f electrons of Nd in the core, as those of a trivalent ion, so its 4f moments and levels are left out unless a method treats that shell by name."]}, "notes": ["Nd is calculated as trivalent, with its 4f electrons held in the core, so their moment and levels are left out. Its PAW file is pslibrary's, regenerated by Quantum ESPRESSO 7.5's atomic code with an added f projector that was set by agreement with VASP.", "Holding 4f in the core can leave false steps in formation energy against La and Lu, which keep it in the valence. We haven't measured them in B3LYP. A frozen 4f shell overstates the lanthanides' contraction. In our r²SCAN tests against measured cells, insulators' volumes were typically 2% too large with Pr or Nd and 1 to 2% too small with Dy to Tm, against 0.5% too large with Y, La or Lu.", "B3LYP began from r²SCAN's result, and ran on a coarser k-mesh. Its energy is corrected to the usual mesh by the change that r²SCAN shows between the two, which in a metal leaves it uncertain by 5 to 20 meV per atom."], "structure": {"origin_choice": 2, "cell": {"a": 7.74}, "sites": [["Nd", "8a", 0.125, 0.125, 0.125], ["Ir", "16d", 0.5, 0.5, 0.5]], "relaxed_in": "B3LYP", "starting_structure": "a measured one from the Crystallography Open Database", "before_relaxation": {"space_group": "Fd-3m", "origin_choice": 2, "cell": {"a": 7.605}, "sites": [["Nd", "8a", 0.125, 0.125, 0.125], ["Ir", "16d", 0.5, 0.5, 0.5]]}}, "values": {"volume_Å3_per_atom": 19.32, "density_g_per_cm3": 15.14, "formation_energy_eV_per_atom": -0.896, "band_gap_eV": 0.0, "magnetic_order_without_4f_moments": "none"}, "measured": ["Measured at an unlisted temperature: a = 7.605 Å (Lawrence et al., Physical Review B 29, 568, 1984; COD 1538594). The relaxed volume is 5.4% larger."], "notes_on_the_results": {"notes": ["Relaxed NdIr₂: space group Fd-3m, 6 atoms in the primitive cell, 19.32 Å³ per atom, 15.14 g/cm³", "Neighbours: Nd has 12 Ir at 3.21 Å and 4 Nd at 3.35 Å. Ir has 6 Ir at 2.74 Å and 6 Nd at 3.21 Å [icosahedron].", "Formation energy: −0.896 eV per atom, from double hcp Nd (space group P6_3/mmc) and fcc Ir (space group Fm-3m).", "Magnetism: no moments. Nd's 4f moment is left out, since its 4f electrons are held in the core. No lower state with moments came from a search in r²SCAN, or from a start with high spins in B3LYP.", "r²SCAN had relaxed the crystal to 18.64 Å³ per atom.", "Band gap (B3LYP): none, so it is a metal."]}, "run_times": {"this_calculation": ["Our DFT code, r²SCAN single point, 7 runs (6 atoms): from 3 s (5×5×5 k-mesh) to 5 s (7×7×7 k-mesh, spin-polarised, light settings) on 4 vCPUs (AMD EPYC), summing to 30 s.", "Our DFT code, r²SCAN relaxation (6 atoms, 7×7×7 k-mesh, 4 steps): 5 s on 4 vCPUs (AMD EPYC).", "Our DFT code, B3LYP single point, 3 runs (6 atoms, 5×5×5 k-mesh): from 21 s to 48 s (spin-polarised) on 16 vCPUs (AMD EPYC), summing to 1.9 min.", "Our DFT code, B3LYP relaxation (6 atoms, 5×5×5 k-mesh, 5 steps): 93 s on 16 vCPUs (AMD EPYC).", "Together these used 58 vCPU-minutes."]}}